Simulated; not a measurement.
{"title": "Dissociative adsorption, on bare Ir(111): TaCl₅ dissociates at its bond to Cl", "sort": "dissociative adsorption", "process": "Steps of this sort occur in chemical vapour and atomic layer deposition. These molecules and this surface are one of many combinations that were calculated for comparison, and need not be a working process.", "equation": "TaCl₅ → TaCl₄* + Cl*", "notation": "A star marks what is bound to the surface.", "surface": "bare Ir(111)", "molecules": ["TaCl₅, tantalum pentachloride"], "series": [{"series": "on several surfaces: TaCl₅ dissociates at its bond to Cl", "what_changes": "the surface", "here": "bare Ir(111)"}, {"series": "on bare Ir(111): MCl₅ dissociates at its bond to Cl", "what_changes": "the central atom M", "here": "Ta"}, {"series": "on bare Ir(111): TaL₅ dissociates at its bond to L", "what_changes": "the ligand L", "here": "Cl"}], "method": {"slab": "The slab was cut from the bulk crystal, with 4 atomic layers. The lowest 2 are held at the bulk's places. The cell has r²SCAN+rVV10's own lattice constants. For this record DFT relaxed all but the 32 held atoms of the slab's 64 (Ir₆₄), in a periodic cell of 10.84 by 10.84 Å at 120° (1.02 nm²) that is 25 Å high.", "dft": "Plane-wave PAW DFT in our DFT code, with a cutoff of 570 eV (around which the plane waves fade out), a 3×3 mesh of k-points shifted from Γ by 0.5 and 0.5 of a step, Gaussian smearing of 0.2 eV and a dipole correction. Each gas is one molecule in a box, at the same cutoff. Structures were converged on r²SCAN+rVV10's own forces, to 0.03 eV/Å unless a doubt says otherwise, by our optimiser, in which a learned potential only chooses the next point. Each energy is then a single point with a search for lower electronic states, magnetic ones included. The values in rev-vdW-DF2 and RPBE are such single points on r²SCAN+rVV10's structures, and not those methods' own minima or saddles. RPBE has no dispersion term, so can put a state that dispersion binds, as it does a large adsorbed molecule, far too high.", "search": "Paths were searched with the potential PET-MAD (PET-MAD-S 1.6, learned from r²SCAN without spin), with D3(BJ) added. From 6 choices of reacting atoms it relaxed 279 poses with the bonds half made, tried to climb from 33 of them to saddles, and drove the bonds from 20 other starts, and found 36 paths, repeats included. The choices were of these sorts: over one Ir atom; with the molecule's Ta brought to an Ir atom bonded to nine Ir, and its Cl to an Ir atom bonded to nine Ir; with only the ligand brought to an Ir atom bonded to nine Ir. A second learned potential made 181 further searches for saddles and relaxed 200 poses of the adsorbed gas. 10 of the lowest paths were then tried in DFT. The record gives one that runs downhill from the gas if there is one, and otherwise the lowest, preferring those without side reactions. Each saddle has a negative curvature in DFT, and was followed down on both sides. A lower path, or another reaction altogether, may exist. Any barrier between the gas and the path's start wasn't searched for in DFT.", "zero_point_terms": "They are harmonic, from the vibrations of 7 atoms at and around the reacting bonds, with all the others held. Each is for r²SCAN+rVV10's own states, and needn't suit a method whose value is between others.", "warnings": "The optimiser's points go through the program's interface for dynamics, which can warn of a trajectory's energy whenever the search jumps to an unrelated structure. A real change of electronic state at a given structure shows against its single point, and is then listed as a doubt."}, "known_errors": ["This sort of step missed our check against measurements. Against 10 barriers from the gas to the dissociation of H₂, CH₄ and NH₃ on elemental metals, derived from experiments, r²SCAN+rVV10 was off by 0.34 eV on average (55% of their mean size), and too low in 9. Of 24 differences over 0.3 eV between those cases, r²SCAN+rVV10 had the right sign in 24, and was off by 0.26 eV (35%) on average. Most of the references are for a rigid face, where ours relaxes. That of H₂ on Ru is on the way in from the gas, where ours is a later saddle. No precursor was checked.", "In 97 random steps of this kind, searched with one potential, a second search with twice the tries found a path more than 0.1 eV lower, or one with no barrier, in 16, where barriers averaged 0.9 eV. Three slower ones hadn't ended, and neither search can find a mechanism that wasn't among its routes.", "On our structures, mostly of non-metals, VASP's single points repeated 133 of r²SCAN+rVV10's barriers to 0.008 eV on average (1% of their mean size), and 159 reaction energies to 0.012 eV (1%). A finer k-mesh moved such values by under 0.01 eV on average (under 1%), and by 0.17 eV at most.", "Energies are electronic ones, extrapolated to no smearing, with no zero-point, thermal or entropy terms and no spin–orbit coupling. They hold for this slab and coverage, and the slab's size wasn't varied for this case."], "reacting_bonds": {"site_and_mechanism": "with only the ligand brought to an Ir atom bonded to nine Ir", "bonds_to_break": ["Ta65–Cl67"], "pairs_that_the_search_drew_together": ["Cl67–Ir52"]}, "outcome": "One saddle was found on the path.", "values": [{"quantity": "barrier", "definition": "The energy of the saddle less that of the path's start.", "eV": {"r²SCAN+rVV10": 0.23, "rev-vdW-DF2": 0.25, "RPBE": 0.21}, "agreement": "The slab's 2 methods with dispersion span 0.02 eV, or 9% of r²SCAN+rVV10's value.", "zero_point_term_to_add_eV": {"r²SCAN+rVV10": -0.01}}, {"quantity": "saddle's energy from the gas", "definition": "The energy of the saddle less that of the reactants apart. It's negative where the saddle lies below the gas's level.", "eV": {"r²SCAN+rVV10": -2.61, "rev-vdW-DF2": -1.98, "RPBE": 0.19}, "agreement": "The slab's 2 methods with dispersion agree on the sign, and span 0.63 eV, or 24% of r²SCAN+rVV10's value. RPBE, without dispersion, has the opposite sign to r²SCAN+rVV10.", "zero_point_term_to_add_eV": {"r²SCAN+rVV10": 0.01}}, {"quantity": "reverse barrier", "definition": "The energy of the saddle less that of the path's end.", "eV": {"r²SCAN+rVV10": 0.44, "rev-vdW-DF2": 0.37, "RPBE": 0.3}, "agreement": "The slab's 2 methods with dispersion span 0.07 eV, or 16% of r²SCAN+rVV10's value.", "zero_point_term_to_add_eV": {"r²SCAN+rVV10": 0.0}}, {"quantity": "adsorption energy", "definition": "The energy of the path's start less that of the reactants apart. It's negative where the gas binds, before it reacts. Only places near the reacting sites were searched.", "eV": {"r²SCAN+rVV10": -2.85, "rev-vdW-DF2": -2.23, "RPBE": -0.02}, "agreement": "The slab's 2 methods with dispersion agree on the sign, and span 0.62 eV, or 22% of r²SCAN+rVV10's value.", "zero_point_term_to_add_eV": {"r²SCAN+rVV10": 0.03}}, {"quantity": "reaction energy", "definition": "The energy of the path's end less that of the reactants apart. It's negative where the step releases energy. The product is the minimum in which this path ends, and may not be the lowest.", "eV": {"r²SCAN+rVV10": -3.05, "rev-vdW-DF2": -2.34, "RPBE": -0.11}, "agreement": "The slab's 2 methods with dispersion agree on the sign, and span 0.71 eV, or 23% of r²SCAN+rVV10's value. RPBE, without dispersion, has the same sign as r²SCAN+rVV10.", "zero_point_term_to_add_eV": {"r²SCAN+rVV10": 0.01}}, {"quantity": "reaction energy to the lowest product found", "definition": "The same equation's energy, to the lowest product of a separate search over sites and conformers, which a learned potential proposed and DFT relaxed. No path to that product was calculated. This case's series take this value. Its route or site, before it relaxed: with the molecule's Ta brought to an Ir atom bonded to nine Ir, and its Cl to an Ir atom bonded to nine Ir. In it Ta65 is bonded to Cl70, Ir49, Cl67, Cl69, Cl68, Ir64, Ir52 and Ir61; Cl66 is bonded to Ir60, Ir56 and Ir55.", "eV": {"r²SCAN+rVV10": -3.13, "rev-vdW-DF2": -2.41, "RPBE": -0.21}, "agreement": "The slab's 2 methods with dispersion agree on the sign, and span 0.72 eV, or 23% of r²SCAN+rVV10's value. RPBE, without dispersion, has the same sign as r²SCAN+rVV10."}], "rate_constants": {"about": "log₁₀ of rates in s⁻¹ over one saddle at one site, by harmonic transition-state theory. Each takes its method's energies, and r²SCAN+rVV10's quantum vibrations of the atoms that the zero-point terms cover, with those under 50 cm⁻¹ raised to that. The spread is that of the methods with dispersion. It isn't the whole error, since tunnelling, other paths, anharmonic motion and the other atoms' entropy are left out. None is given where a barrier is too low for the theory, or from a molecule that the method binds by under 3kT. They haven't been checked against measurements, and aren't rates of growth or etching.", "tables": [{"of": "From the path's start over the saddle. The molecule can desorb instead, so this doesn't rank gases by how readily they react.", "rates": [{"celsius": 100, "log10_per_second": {"r²SCAN+rVV10": 9.9, "rev-vdW-DF2": 9.6, "RPBE": null}, "spread_in_decades": 0.3}, {"celsius": 200, "log10_per_second": {"r²SCAN+rVV10": 10.5, "rev-vdW-DF2": 10.3, "RPBE": null}, "spread_in_decades": 0.2}, {"celsius": 300, "log10_per_second": {"r²SCAN+rVV10": 11.0, "rev-vdW-DF2": 10.8, "RPBE": null}, "spread_in_decades": 0.2}, {"celsius": 400, "log10_per_second": {"r²SCAN+rVV10": 11.3, "rev-vdW-DF2": 11.1, "RPBE": null}, "spread_in_decades": 0.2}]}, {"of": "Backwards from the path's end over the saddle.", "rates": [{"celsius": 100, "log10_per_second": {"r²SCAN+rVV10": 6.4, "rev-vdW-DF2": 7.4, "RPBE": 8.3}, "spread_in_decades": 1.0}, {"celsius": 200, "log10_per_second": {"r²SCAN+rVV10": 7.7, "rev-vdW-DF2": 8.5, "RPBE": 9.2}, "spread_in_decades": 0.8}, {"celsius": 300, "log10_per_second": {"r²SCAN+rVV10": 8.5, "rev-vdW-DF2": 9.1, "RPBE": 9.7}, "spread_in_decades": 0.6}, {"celsius": 400, "log10_per_second": {"r²SCAN+rVV10": 9.1, "rev-vdW-DF2": 9.6, "RPBE": 10.1}, "spread_in_decades": 0.5}]}]}, "states": {"about": "All of these are r²SCAN+rVV10's, unless a key names another method. An atom's number is its place in the cell, and a bonded neighbour is any atom within about 1.3 times the sum of the covalent radii, which at a saddle can be a mere contact. Energies count from the surface before the step, with any arriving gas far away. An imaginary wavenumber is from DFT's curvature along a direction that the optimiser's model gave, so its size is a lower limit. Where a molecule has no bound empty level, its LUMO is a state of its box. A d band's centre is taken from 10 eV below the Fermi level to 5 eV above. The dipole is the whole cell's, and is positive where its positive end is on top.", "in_order": [{"state": "the surface before the step", "is": "a minimum", "bonded_neighbours_Å": {"Ir52": "9 Ir at 2.68 to 2.71"}, "bader_charges_e": {"Ir52": -0.07}, "work_function_eV": 5.63, "d_band_centres_from_the_fermi_level_eV": {"Ir52": -2.39}, "dipole_e_Å": 0.01}, {"state": "the arriving gas", "is": "a molecule of TaCl₅", "lengths_Å": {"Ta65–Cl67": 2.27}, "bonded_neighbours_Å": {"Ta65": "Cl66 2.27, Cl68 2.27, Cl67 2.27, Cl70 2.32, Cl69 2.32", "Cl67": "Ta65 2.27"}, "bader_charges_e": {"Ta65": 2.56, "Cl67": -0.5}, "homo_lumo_gap_eV": {"r²SCAN+rVV10": 3.79}}, {"state": "the path's start", "is": "a minimum", "energy_eV": -2.85, "lengths_Å": {"Ta65–Cl67": 2.56, "Cl67–Ir52": 2.4}, "bonded_neighbours_Å": {"Ir52": "Cl67 2.40, 9 Ir at 2.69 to 2.77", "Ta65": "Cl66 2.33, Cl70 2.44, Cl68 2.44, Cl69 2.56, Cl67 2.56, Ir64 2.51, Ir59 2.91, Ir63 2.91", "Cl67": "Ir52 2.40, Ta65 2.56"}, "bader_charges_e": {"Ir52": 0.1, "Ta65": 2.21, "Cl67": -0.47, "sum over the atoms from the gas": -0.22}, "work_function_eV": 5.68, "dipole_e_Å": -0.03, "other_bonds_since_the_reactants": "Ir59–Ta65, Ir59–Cl68, Ir60–Cl69, Ir63–Ta65, Ir63–Cl70 and Ir64–Ta65 formed"}, {"state": "the saddle", "is": "a saddle", "energy_eV": -2.61, "lengths_Å": {"Ta65–Cl67": 3.28, "Cl67–Ir52": 2.34}, "imaginary_wavenumber_per_cm": 89, "bonded_neighbours_Å": {"Ir52": "Cl67 2.34, 9 Ir at 2.68 to 2.78", "Ta65": "Cl66 2.30, Cl70 2.40, Cl68 2.41, Cl69 2.52, Ir64 2.44, Ir59 2.84, Ir63 3.05", "Cl67": "Ir52 2.34"}, "bader_charges_e": {"Ir52": 0.13, "Ta65": 2.19, "Cl67": -0.45, "sum over the atoms from the gas": -0.24}, "work_function_eV": 5.55, "dipole_e_Å": 0.05, "other_bonds_since_the_reactants": "Ir59–Ta65, Ir59–Cl68, Ir60–Cl69, Ir63–Ta65, Ir63–Cl70 and Ir64–Ta65 formed"}, {"state": "the path's end", "is": "a minimum", "energy_eV": -3.05, "lengths_Å": {"Ta65–Cl67": 4.13, "Cl67–Ir52": 2.52}, "bonded_neighbours_Å": {"Ir52": "Cl67 2.52, 9 Ir at 2.62 to 2.77", "Ta65": "Cl66 2.30, Cl68 2.42, Cl69 2.43, Cl70 2.43, Ir64 2.39, Ir59 2.82, Ir60 3.25, Ir63 3.27", "Cl67": "Ir53 2.43, Ir52 2.52, Ir49 2.56"}, "bader_charges_e": {"Ir52": 0.05, "Ta65": 2.16, "Cl67": -0.36, "sum over the atoms from the gas": -0.27}, "work_function_eV": 5.25, "dipole_e_Å": 0.22, "other_bonds_since_the_reactants": "Ir49–Cl67, Ir53–Cl67, Ir59–Ta65, Ir59–Cl68, Ir60–Ta65, Ir60–Cl69, Ir63–Ta65, Ir63–Cl70 and 1 more formed"}]}, "structures": {"about": "Positions in Å of the reacting groups and the atoms that hold them, with the vacuum along +z. The slab is periodic in its plane, so two bonded atoms may be printed a cell apart. The minima and saddles are r²SCAN+rVV10's.", "the path's start": "Ir49 -0.01 6.29 12.55; Ir52 1.37 3.94 12.64; Ir53 2.72 6.27 12.55; Ir59 -2.74 1.53 12.70; Ir60 -4.08 3.95 12.64; Ir63 0.03 1.53 12.70; Ir64 -1.36 3.97 12.59; Ta65 -1.35 2.91 14.86; Cl66 -1.35 3.53 17.11; Cl67 0.90 4.12 14.99; Cl68 -2.94 1.06 15.08; Cl69 -3.60 4.12 14.99; Cl70 0.22 1.06 15.08", "the saddle": "Ir49 -0.02 6.28 12.55; Ir52 1.38 3.95 12.60; Ir53 2.73 6.28 12.55; Ir59 -2.76 1.52 12.69; Ir60 -4.09 3.94 12.63; Ir63 0.02 1.53 12.69; Ir64 -1.35 3.97 12.65; Ta65 -1.59 2.95 14.86; Cl66 -1.28 3.98 16.89; Cl67 1.35 4.41 14.90; Cl68 -3.00 1.01 15.09; Cl69 -3.84 4.06 15.02; Cl70 0.20 1.36 15.13", "the path's end": "Ir49 -0.04 6.29 12.58; Ir52 1.37 3.90 12.57; Ir53 2.75 6.28 12.59; Ir59 -2.76 1.52 12.68; Ir60 -4.11 3.93 12.65; Ir63 0.02 1.53 12.67; Ir64 -1.36 3.96 12.67; Ta65 -1.86 3.09 14.84; Cl66 -1.10 4.53 16.46; Cl67 1.47 5.51 14.49; Cl68 -3.02 0.98 15.10; Cl69 -4.07 4.07 15.13; Cl70 0.12 1.72 15.14"}, "run_times": ["search for the step's paths with the learned potential PET-MAD and D3(BJ) (70 atoms): 2,307 s on 16 vCPUs (AMD EPYC).", "first guesses at the step's saddles with the learned potential PET-MAD and D3(BJ) (70 atoms): 370 s on 16 vCPUs (AMD EPYC).", "searches for saddles and their ends with a learned potential, and not DFT, 3 runs (70 atoms): 30 to 98 s each on one shared H100.", "turning groups about their bonds, with no energies: 2 s on 4 vCPUs (AMD EPYC).", "relaxations with a learned potential, and not DFT, 2 runs (70 atoms): 20 to 39 s each on one shared H100.", "checks of the proposed structures with the learned potential PET-MAD and D3(BJ), 2 runs (70 atoms): 22 to 103 s each on 8 vCPUs (AMD EPYC).", "r²SCAN+rVV10 relaxation in our DFT code, with the learned potential PET-MAD choosing the steps, 9 runs (64 to 70 atoms): 95 to 401 s each on 16 vCPUs (AMD EPYC, AMD EPYC 9755, AMD EPYC 9R45, Intel Xeon).", "r²SCAN+rVV10 single point in our DFT code, with a search for lower electronic states, 12 runs (64 to 70 atoms): 545 to 2,535 s each on 16 vCPUs (AMD EPYC, Intel Xeon).", "r²SCAN+rVV10 relaxation of a molecule in our DFT code, with the learned potential PET-MAD choosing the steps (6 atoms): 61 s on 8 vCPUs (AMD EPYC 9755).", "r²SCAN+rVV10 single point of a molecule in our DFT code, with a search for lower electronic states (6 atoms): 76 s on 8 vCPUs (AMD EPYC 9755).", "r²SCAN+rVV10 search for saddles and their ends in our DFT code, with the learned potential PET-MAD choosing the steps (70 atoms): 4,773 s on 16 vCPUs (AMD EPYC).", "search for the lowest product with the learned potential PET-MAD and D3(BJ) (70 atoms): 337 s on 16 vCPUs (AMD EPYC).", "rev-vdW-DF2 single point in our DFT code, with a search for lower electronic states, 2 runs (64 to 70 atoms): 251 to 891 s each on 16 vCPUs (AMD EPYC, AMD EPYC 9755).", "RPBE single point in our DFT code, with a search for lower electronic states, 2 runs (64 to 70 atoms): 260 to 1,220 s each on 16 vCPUs (AMD EPYC, Intel Xeon).", "rev-vdW-DF2 single point of a molecule in our DFT code, with a search for lower electronic states (6 atoms): 22 s on 8 vCPUs (AMD EPYC).", "RPBE single point of a molecule in our DFT code, with a search for lower electronic states (6 atoms): 12 s on 8 vCPUs (AMD EPYC).", "rev-vdW-DF2 single points on 3 structures in our DFT code, with a search for lower electronic states (70 atoms): 1,221 s on 16 vCPUs (Intel Xeon).", "RPBE single points on 3 structures in our DFT code, with a search for lower electronic states (70 atoms): 1,498 s on 16 vCPUs (Intel Xeon).", "r²SCAN+rVV10 force constants by finite differences in our DFT code, 4 runs (64 to 70 atoms): 198 to 4,562 s each on 16 vCPUs (AMD EPYC, Intel Xeon).", "r²SCAN+rVV10 force constants by finite differences in our DFT code (6 atoms): 133 s on 8 vCPUs (AMD EPYC)."]}